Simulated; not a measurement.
{"formula": "HfZrTiNi4As4", "space_group": "Pm", "property": "Bader charges", "method": {"name": "r²SCAN, with Bader's analysis of the density", "program": "our DFT code", "known_error": "In our tests on over 100 crystals, our DFT code's and VASP's mean charges of an element differed by 0.01 e in the median, and by about 0.3 e at most, in perchlorates, where our DFT code's match a calculation with all the electrons."}, "notes": ["Sites are numbered by element in the order of the structure's list, and are given only where an element's atoms differ by 0.05 e or more.", "A Bader charge is not an oxidation state: in a salt it's usually smaller, and in an alloy it also counts how the atoms share the space.", "Our own script averages the atoms' charges, and gives any maximum of the density on a bond between two like atoms of a non-metal or metalloid to those atoms.", "Electrons between the atoms, as in an electride, count as an atom's unless the density has a maximum there.", "The values leave out spin–orbit coupling."], "structure": {"cell": {"a": 6.288, "b": 3.759, "c": 7.168, "beta": 90.01}, "sites": [["Hf", "1a", 0, 0, 0], ["Zr", "1b", 0.0612, 0.5, 0.6201], ["Ti", "1a", 0.5093, 0, 0.1284], ["Ni", "1a", 0.3887, 0, 0.7504], ["Ni", "1a", 0.9088, 0, 0.3686], ["Ni", "1b", 0.1645, 0.5, 0.2497], ["Ni", "1b", 0.6819, 0.5, 0.8728], ["As", "1a", 0.3037, 0, 0.4259], ["As", "1a", 0.7554, 0, 0.6793], ["As", "1b", 0.3052, 0.5, 0.9393], ["As", "1b", 0.7744, 0.5, 0.2089]], "relaxed_in": "r²SCAN", "starting_structure": "a calculated one from the Open Quantum Materials Database"}, "values": {"mean_charges_e": {"Hf": 1.62, "Zr": 1.64, "Ti": 1.42, "Ni": -0.21, "As": -0.96}, "charges_of_unlike_sites_e": {"Ni1": -0.14, "Ni2": -0.21, "Ni3": -0.25, "Ni4": -0.25, "As1": -0.77, "As2": -0.89, "As3": -1.21, "As4": -0.96}, "mean_basin_volumes_Å3": {"Hf": 13.3, "Zr": 13.4, "Ti": 10.2, "Ni": 12.8, "As": 20.3}}, "ground_state": {"method": "r²SCAN", "program": "our DFT code", "energy_above_hull_meV_per_atom": 14, "magnetic_order": "none"}, "run_times": {"this_property": ["Our DFT code, r²SCAN single point with Bader charges (11 atoms, 512 k-points): 35 s on 16 vCPUs (AMD EPYC)."]}}